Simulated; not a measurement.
{"material": "P6₃/mmc Tb(0001) on Pmmn TaNi₃(001)", "family": "joints between two conductors", "design": {"substrate": "TaNi3", "film": "Tb", "fit": 1}, "method": "One abrupt interface between two stoichiometric slabs in vacuum, at 0 K, with the film strained to the substrate. Indices are on the axes of each space group's standard setting. Each crystal was relaxed beforehand in r²SCAN+rVV10 in VASP. The learned potential PET-MAD ranked its faces and endings, and with D3 chose the arrangement, and but for magnetic metals and some other magnets set the film's thinning and inner displacements and each slab's far face, which DFT holds as they are. r²SCAN+rVV10 in our DFT code (PAW, 480 eV, dipole correction) relaxed up to 6 Å on each side of the interface, and the same atoms of each slab alone, for up to three pairs of endings. The values are those of the pair with the highest work of separation less the cost of its two cuts, which is the potential's less what the bare slabs gain in DFT.", "check_against_measurements": {"summary": "The works were compared with published values for 30 pairs. The 6 pairs of solid elements, whose values rest on estimated surface energies, were 0.27 J/m² off (root mean square), but the 24 of a metal on a carbide, nitride or boride, mostly measured as liquid drops and then raised by 28% (the median by which the solid metals' calculated surface energies exceed their liquids' measured surface tensions), were 1.3 J/m² too high on average, and their differences hardly beat predicting none (1.15 against 1.26 J/m²). The work functions of 41 faces, nearly all of elements, were 0.31 eV off, and 0.11 eV too low on average. Works between other compounds, and the distance, are unchecked. About a fifth of the library was added after this comparison: most of its magnets, ordered alloys and semimetals, every crystal of over 24 atoms, and those with Pr, Nd or a noble gas.", "properties": {"work of separation": {"bar": "missed, with an error in a change of 1.18 J/m², against a bar of 0.45 and 1.44 for predicting no change", "least_change_taken_as_resolved": "1.45 J/m²"}, "contact potential": {"bar": "missed, with an error in a change of 0.41 eV, against a bar of 0.30 and 0.82 for predicting no change", "least_change_taken_as_resolved": "0.45 eV"}}}, "known_limit": "Where our DFT code holds a lanthanide's 4f shell in the core, it uses pslibrary's PAW files with an added f projector. That projector was set by agreement with VASP, so a repeat in VASP isn't wholly independent.", "warnings": ["The 4f electrons of Tb are held in the core, as for a trivalent atom, by pslibrary's PAW files with an added f projector that was set by agreement with VASP.", "Nothing tests how far the two crystals would react in time, or whether this interface could be grown. Other faces, endings or oxygen contents can give very different values."], "substrate": {"formula": "TaNi3", "space_group": "Pmmn", "lattice_lengths_A": [4.198, 5.043, 4.493], "face": "(001)", "cells_in_the_ending": 1, "outer_planes_before_relaxing": "Ni₂, TaNi at 0.8 Å, TaNi at 2.3 Å", "on_the_relaxed_bare_face": "each element's outermost atom lies at a depth of 0.0 Å for Ni and 0.8 Å for Ta", "bare_work_function_eV": 4.94}, "film": {"formula": "Tb", "space_group": "P6_3/mmc", "lattice_lengths_A": [3.636, 3.636, 5.632], "face": "(0001)", "cells_in_the_ending": 1, "outer_planes_before_relaxing": "Tb, Tb at 2.8 Å", "note": "The lattice lengths are the unstrained crystal's, and the bare levels the strained film's.", "bare_work_function_eV": 3.28}, "fit": "7 cells of Tb(0001) on 4 of TaNi₃(001), with [1-540] along [210], in 84.7 Å² and 131 atoms; the film is strained by +4.8% and +0.8% in the plane and −1.8% along its normal", "values": {"work_of_separation_J_per_m2": 3.81, "shortest_distance_across_A": 2.48, "contact_potential_eV": -1.66}, "standard_errors": {}, "definitions": {"work_of_separation_J_per_m2": "The energy to part the interface into two relaxed slabs, with the film still strained.", "shortest_distance_across_A": "The shortest distance between an atom of the substrate and one of the film.", "contact_potential_eV": "The film's work function less the substrate's, on the bare faces that join."}, "search": ["the learned potential PET-MAD, with D3's dispersion, relaxed 32 placings, and has a work of separation of 3.81 J/m² for this one", "TaNi₃ ends, before relaxing and in one cell of its face, in Ni₂, TaNi at 0.8 Å, TaNi at 2.3 Å", "Tb ends, before relaxing and in one cell of its face, in Tb, Tb at 2.8 Å", "the potential has no spin, and was given Y in place of Tb"], "other_endings": [], "bonding": "shortest distance across 2.48 Å (Tb–Ni, the film's atom first); contacts within 1.17 times their covalent radii and 0.7 Å of both atoms' shortest: Tb–Ni 23.6 per nm² at 2.48–3.24 Å, Tb–Ta 1.2 per nm² at 3.31 Å", "structure": {"cell_A": [[8.397, 5.043, 0.0], [-8.397, 5.043, 0.0], [0.0, 0.0, 38.4]], "symbols": "Ni Ni Ni Ta Ta Ni Ni Ni Ni Ni Ni Ta Ta Ni Ni Ni Ni Ni Ni Ta Ta Ni Ni Ni Ni Ni Ni Ta Ta Ni Ni Ni Ni Ni Ni Ta Ta Ni Ni Ni Ni Ni Ni Ta Ta Ni Ni Ni Ni Ni Ni Ta Ta Ni Ni Ni Ni Ni Ni Ta Ta Ni Ni Ni Ni Ni Ni Ta Ta Ni Ni Ni Ni Ni Ni Ta Ta Ni Ni Ni Ni Ni Ni Ta Ta Ni Ni Ni Ni Ni Ni Ta Ta Ni Ni Ni Tb Tb Tb Tb Tb Tb Tb Tb Tb Tb Tb Tb Tb Tb Tb Tb Tb Tb Tb Tb Tb Tb Tb Tb Tb Tb Tb Tb Tb Tb Tb Tb Tb Tb Tb", "substrate_atoms": 96, "positions_from_the_learned_potential_A": [[-2.1, 6.32, 6.59], [-2.1, 8.81, 6.59], [-4.2, 7.56, 7.24], [-4.2, 5.04, 7.39], [-2.1, 7.57, 8.72], [-2.1, 5.04, 8.9], [-4.2, 6.29, 9.58], [4.2, 3.79, 9.58], [-2.1, 6.31, 11.01], [-2.1, 8.82, 11.01], [-4.2, 7.56, 11.72], [-4.2, 5.04, 11.86], [-2.1, 7.56, 13.21], [-2.1, 5.04, 13.35], [-4.2, 6.3, 14.06], [4.2, 3.79, 14.06], [-2.1, 6.3, 15.48], [-2.09, 8.82, 15.48], [4.18, 2.52, 16.18], [-4.22, 5.04, 16.32], [-2.12, 7.57, 17.64], [-2.07, 5.02, 17.81], [-4.11, 6.3, 18.47], [4.11, 3.73, 18.58], [2.1, 1.28, 6.59], [2.1, 3.76, 6.59], [0.0, 2.52, 7.24], [-8.39, 5.04, 7.39], [2.1, 2.52, 8.72], [-6.3, 5.04, 8.9], [0.0, 1.25, 9.58], [0.0, 3.79, 9.58], [2.1, 1.27, 11.01], [2.1, 3.78, 11.01], [0.0, 2.52, 11.72], [0.0, 0.0, 11.86], [2.1, 2.52, 13.21], [-6.3, 5.04, 13.35], [-0.0, 1.26, 14.07], [-0.0, 3.78, 14.07], [2.1, 1.27, 15.5], [2.09, 3.76, 15.49], [-0.01, 2.52, 16.22], [-8.38, 5.05, 16.34], [2.06, 2.51, 17.7], [-6.3, 5.05, 18.02], [0.01, 1.2, 18.6], [0.01, 3.82, 18.61], [2.1, 6.32, 6.59], [2.1, 8.81, 6.59], [0.0, 7.56, 7.24], [0.0, 5.04, 7.39], [2.1, 7.57, 8.72], [2.1, 5.04, 8.9], [0.0, 6.29, 9.58], [0.0, 8.84, 9.58], [2.1, 6.31, 11.01], [2.1, 8.82, 11.01], [0.0, 7.56, 11.72], [0.0, 5.04, 11.86], [2.1, 7.56, 13.21], [2.1, 5.04, 13.35], [0.0, 6.3, 14.06], [0.0, 8.83, 14.07], [2.1, 6.32, 15.5], [2.1, 8.82, 15.51], [0.01, 7.56, 16.17], [-0.01, 5.05, 16.34], [2.12, 7.59, 17.73], [2.11, 5.05, 17.74], [0.06, 6.35, 18.53], [-0.12, 8.8, 18.44], [-2.1, 1.28, 6.59], [-2.1, 3.76, 6.59], [4.2, 7.56, 7.24], [4.2, 5.04, 7.39], [-2.1, 2.52, 8.72], [6.3, 5.04, 8.9], [4.2, 6.29, 9.58], [-4.2, 3.79, 9.58], [-2.1, 1.27, 11.01], [-2.1, 3.78, 11.01], [4.2, 7.56, 11.72], [4.2, 5.04, 11.86], [-2.1, 2.52, 13.21], [6.3, 5.04, 13.35], [4.2, 6.3, 14.07], [-4.2, 3.78, 14.07], [-2.1, 1.28, 15.51], [-2.1, 3.76, 15.51], [-4.19, 2.52, 16.22], [4.2, 5.03, 16.34], [-2.09, 2.51, 17.76], [6.28, 5.06, 17.78], [4.19, 6.3, 18.6], [-4.18, 3.83, 18.49], [-0.38, 2.31, 31.81], [1.2, 0.83, 29.13], [-0.37, 2.31, 26.32], [1.23, 0.82, 23.57], [-0.41, 2.39, 20.85], [-3.97, 3.03, 31.81], [-2.4, 1.55, 29.13], [-3.97, 3.03, 26.32], [-2.38, 1.53, 23.57], [-4.02, 3.0, 20.85], [5.62, 4.47, 31.81], [-1.2, 8.04, 29.13], [5.62, 4.48, 26.32], [-1.23, 8.05, 23.49], [5.83, 4.6, 20.41], [0.82, 8.79, 31.81], [2.4, 7.32, 29.13], [0.83, 8.8, 26.32], [2.38, 7.32, 23.56], [0.94, 8.89, 20.67], [2.02, 5.19, 31.81], [3.6, 3.72, 29.13], [2.03, 5.2, 26.32], [3.6, 3.76, 23.47], [2.02, 5.21, 20.38], [-5.17, 6.63, 31.81], [-3.6, 5.16, 29.13], [-5.17, 6.64, 26.32], [-3.58, 5.17, 23.56], [-5.3, 6.68, 20.67], [-1.58, 5.91, 31.81], [-0.0, 4.44, 29.13], [-1.57, 5.92, 26.32], [0.01, 4.48, 23.53], [-1.75, 5.83, 20.43]], "relaxed_positions_A": [[-2.1, 6.32, 6.59], [-2.1, 8.81, 6.59], [-4.2, 7.56, 7.24], [-4.2, 5.04, 7.39], [-2.1, 7.57, 8.72], [-2.1, 5.04, 8.9], [-4.2, 6.29, 9.58], [4.2, 3.79, 9.58], [-2.1, 6.31, 11.01], [-2.1, 8.82, 11.01], [-4.2, 7.56, 11.72], [-4.2, 5.04, 11.86], [-2.1, 7.56, 13.21], [-2.1, 5.04, 13.35], [-4.2, 6.3, 14.07], [4.2, 3.79, 14.07], [-2.11, 6.3, 15.49], [-2.09, 8.83, 15.49], [4.18, 2.52, 16.17], [-4.21, 5.04, 16.35], [-2.12, 7.57, 17.66], [-2.09, 5.02, 17.82], [-4.1, 6.3, 18.49], [4.13, 3.76, 18.56], [2.1, 1.28, 6.59], [2.1, 3.76, 6.59], [0.0, 2.52, 7.24], [-8.39, 5.04, 7.39], [2.1, 2.52, 8.72], [-6.3, 5.04, 8.9], [0.0, 1.25, 9.58], [0.0, 3.79, 9.58], [2.1, 1.27, 11.01], [2.1, 3.78, 11.01], [0.0, 2.52, 11.72], [0.0, 0.0, 11.86], [2.1, 2.52, 13.21], [-6.3, 5.04, 13.35], [0.0, 1.26, 14.08], [-0.01, 3.78, 14.08], [2.1, 1.27, 15.5], [2.09, 3.77, 15.5], [-0.02, 2.52, 16.23], [-8.38, 5.05, 16.35], [2.07, 2.53, 17.72], [-6.3, 5.05, 17.97], [0.03, 1.21, 18.59], [0.01, 3.81, 18.6], [2.1, 6.32, 6.59], [2.1, 8.81, 6.59], [0.0, 7.56, 7.24], [0.0, 5.04, 7.39], [2.1, 7.57, 8.72], [2.1, 5.04, 8.9], [0.0, 6.29, 9.58], [0.0, 8.84, 9.58], [2.1, 6.31, 11.01], [2.1, 8.82, 11.01], [0.0, 7.56, 11.72], [0.0, 5.04, 11.86], [2.1, 7.56, 13.21], [2.1, 5.04, 13.35], [0.0, 6.3, 14.07], [0.0, 8.84, 14.07], [2.1, 6.32, 15.5], [2.1, 8.82, 15.51], [0.01, 7.57, 16.17], [-0.01, 5.05, 16.35], [2.1, 7.57, 17.74], [2.1, 5.05, 17.74], [0.04, 6.32, 18.52], [-0.12, 8.81, 18.47], [-2.1, 1.28, 6.59], [-2.1, 3.76, 6.59], [4.2, 7.56, 7.24], [4.2, 5.04, 7.39], [-2.1, 2.52, 8.72], [6.3, 5.04, 8.9], [4.2, 6.29, 9.58], [-4.2, 3.79, 9.58], [-2.1, 1.27, 11.01], [-2.1, 3.78, 11.01], [4.2, 7.56, 11.72], [4.2, 5.04, 11.86], [-2.1, 2.52, 13.21], [6.3, 5.04, 13.35], [4.2, 6.3, 14.08], [-4.2, 3.78, 14.08], [-2.09, 1.28, 15.51], [-2.11, 3.77, 15.51], [-4.19, 2.52, 16.22], [4.21, 5.04, 16.35], [-2.11, 2.52, 17.78], [6.29, 5.07, 17.8], [4.19, 6.3, 18.59], [-4.21, 3.83, 18.54], [-0.31, 2.29, 31.71], [1.26, 0.81, 29.03], [-0.31, 2.29, 26.22], [1.26, 0.81, 23.51], [-0.4, 2.37, 20.83], [-3.91, 3.01, 31.71], [-2.34, 1.53, 29.03], [-3.91, 3.01, 26.22], [-2.35, 1.5, 23.52], [-3.99, 2.96, 20.88], [5.68, 4.45, 31.71], [-1.14, 8.02, 29.03], [5.69, 4.46, 26.22], [-1.19, 8.01, 23.47], [5.8, 4.57, 20.45], [0.88, 8.77, 31.71], [2.46, 7.3, 29.03], [0.89, 8.78, 26.22], [2.4, 7.27, 23.51], [1.0, 8.88, 20.67], [2.08, 5.17, 31.71], [3.66, 3.7, 29.03], [2.09, 5.18, 26.22], [3.64, 3.73, 23.44], [2.03, 5.22, 20.4], [-5.11, 6.61, 31.71], [-3.54, 5.14, 29.03], [-5.11, 6.62, 26.22], [-3.56, 5.16, 23.51], [-5.31, 6.68, 20.65], [-1.51, 5.89, 31.71], [0.06, 4.42, 29.03], [-1.51, 5.9, 26.22], [0.03, 4.45, 23.48], [-1.74, 5.82, 20.44]], "largest_force_eV_per_A": 0.025}, "run_times": ["structure search with the learned potential PET-MAD and D3 (131 atoms): 128 s on 16 vCPUs (AMD EPYC).", "r²SCAN+rVV10 relaxation of a slab in our DFT code, 2 runs (96 to 131 atoms): 188 to 507 s each on 16 vCPUs (Intel Xeon).", "r²SCAN+rVV10 single point of a slab in our DFT code, 2 runs (96 to 131 atoms): 245 to 1,216 s each on 16 vCPUs (Intel Xeon).", "r²SCAN+rVV10 relaxation of a slab in our DFT code (35 atoms): 66 s on 16 vCPUs (Intel Xeon).", "r²SCAN+rVV10 single point of a slab in our DFT code (35 atoms): 156 s on 16 vCPUs (Intel Xeon)."]}